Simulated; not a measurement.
{"material": "amorphous Hf₆₁La₂₃Si₁₆ oxide", "family": "amorphous high-κ oxides", "design": {"base": "Hf", "second": "Si", "second_percent": 16, "third": "La", "third_percent": 23, "fourth": null, "fourth_percent": 0, "nitrogen": 0}, "nominal_atomic_percent": {"Hf": 21.14, "La": 7.97, "O": 65.34, "Si": 5.55}, "method": "One cell of this glass, which learned potentials quenched from the melt and DFT then relaxed. One cell's values scatter about the glass's. Springs kept the hot anions from pairing. So fast a quench leaves more disorder than a real glass has, and the composition may really crystallise or unmix. VASP then calculated the cells in r²SCAN+rVV10 at one k-point, without spin. A cell counts as relaxed if no force is over 0.15 eV/Å. A learned potential proposes how the ions follow a strain or a field, and directions in which it slides are pinned. That can leave one cell's modulus a fifth too high. The moduli are Voigt's averages, an upper bound. Neighbours are counted within 1.32 times the cation's usual distance to its three nearest anions, and their means are over the cations. The mean bond length averages each kind of bond's median. The formation energy is from the elements' crystals and molecules, whose runs had their own cutoff and k-meshes, with no correction. The electrons' responses are plain r²SCAN's. The spectrum is of independent electrons on a finer mesh, with the empty bands raised by HSE06's shift. Tauc's line is fitted where α is 30,000 to 200,000 per cm, and no gap is given where it ends well below the cells' lowest transitions. The index is at 633 nm, from ε∞ in a finite field, with that spectrum's dispersion.", "check_against_measurements": {"summary": "Against measurements on dense films and bulk glasses of oxides and oxynitrides, this method's mean error, and its root-mean-square error in a change, were: density 1% low and 5% (45 cases); Young's modulus 18% low and 21% (29 cases); index 1% high and 3% (34 cases); dielectric constant κ 3% low and 37% (76 cases); Tauc gap 13% low and 23% (31 cases, and 1 with no value). Over amorphous materials of all sorts, they were 1% high and 2% for 50 bond lengths, and 1% high and 13% for 53 coordination numbers. No formation energy or thermal conductivity was compared.", "properties": {"density": {"bar": "met", "least_change_taken_as_resolved": "12%"}, "Young's modulus": {"bar": "missed, with an error in a change of 21% (23% among films), against a bar of 11% and 64% for predicting no change", "least_change_taken_as_resolved": "26%"}, "refractive index": {"bar": "missed, with an error in a change of 4.1% among films, against a bar of 3.5% and 19% for predicting no change", "least_change_taken_as_resolved": "7%"}, "dielectric constant κ": {"bar": "missed, with an error in a change of 37% (45% among films), against a bar of 15% and 90% for predicting no change", "least_change_taken_as_resolved": "57%"}, "Tauc gap": {"bar": "missed, with an error in a change of 23%, against a bar of 9% and 39% for predicting no change", "least_change_taken_as_resolved": "26%"}, "mean bond length": {"bar": "missed, with an error in a change of 2.7% among films, against a bar of 2% and 22% for predicting no change", "least_change_taken_as_resolved": "4%"}, "mean coordination number": {"bar": "missed, with an error in a change of 13% (15% among films), against a bar of 10% and 69% for predicting no change", "least_change_taken_as_resolved": "17%"}}}, "atoms_in_the_cell": {"Hf": 22, "La": 8, "O": 66, "Si": 5}, "density_g_per_cm3": 7.568, "youngs_modulus_gpa": 106.699, "mean_coordination": 6.086, "mean_bond_length_angstrom": 2.159, "formation_energy_ev_per_atom": -3.635, "bulk_modulus_gpa": 103.5, "shear_modulus_gpa": 40.167, "failures": [], "structure_from_the_learned_potential": {"cubic_cell_side_angstrom": 11.119, "positions_angstrom": {"Hf": [[8.433, 3.443, 8.774], [8.404, 2.238, 5.77], [8.5, 4.467, 3.1], [8.633, 10.131, 5.282], [6.612, 8.7, 10.271], [0.603, 5.315, 1.827], [8.722, 6.027, 10.68], [0.655, 10.828, 1.084], [3.437, 11.018, 3.19], [3.397, 2.949, 7.655], [5.058, 5.196, 5.173], [2.545, 3.481, 3.928], [6.06, 6.019, 1.656], [0.149, 3.672, 5.933], [6.496, 9.761, 2.516], [2.948, 10.802, 7.302], [5.627, 2.204, 3.107], [9.325, 0.985, 2.683], [10.39, 2.655, 0.276], [3.445, 7.023, 0.107], [0.726, 11.102, 4.912], [6.074, 8.247, 6.43]], "La": [[5.508, 5.428, 8.923], [6.713, 1.274, 10.935], [3.318, 2.957, 0.454], [9.613, 8.024, 2.456], [11.04, 0.767, 8.496], [1.167, 5.376, 9.298], [8.688, 5.943, 6.346], [1.214, 6.798, 5.054]], "O": [[4.504, 0.598, 10.434], [9.969, 2.607, 7.196], [1.241, 2.088, 5.035], [5.096, 0.588, 4.447], [1.659, 6.401, 0.406], [4.561, 3.282, 4.478], [9.836, 0.902, 4.768], [10.912, 5.556, 6.699], [7.958, 10.763, 3.423], [4.651, 4.355, 6.962], [3.125, 5.35, 4.767], [7.409, 10.247, 9.101], [9.229, 1.811, 9.747], [0.954, 3.821, 0.019], [2.534, 8.321, 4.092], [7.085, 8.921, 4.784], [1.718, 3.907, 7.226], [0.778, 4.561, 4.217], [7.545, 3.579, 6.884], [4.583, 5.416, 0.318], [5.536, 2.971, 1.325], [9.39, 3.843, 4.962], [8.551, 1.97, 1.193], [1.397, 10.691, 3.047], [6.348, 5.021, 3.475], [3.557, 3.695, 9.404], [6.687, 3.223, 9.568], [6.659, 6.723, 10.764], [2.78, 10.982, 5.139], [6.983, 10.072, 0.611], [7.629, 2.465, 3.76], [4.18, 6.956, 2.302], [4.821, 7.359, 4.923], [8.719, 8.198, 10.663], [9.696, 4.279, 10.208], [4.55, 8.918, 10.907], [1.012, 10.41, 6.812], [10.376, 9.394, 4.743], [4.519, 1.262, 7.009], [9.95, 10.375, 1.871], [6.906, 7.799, 2.117], [0.517, 1.05, 10.702], [4.955, 10.015, 6.545], [0.188, 9.119, 11.113], [0.004, 1.531, 1.965], [3.251, 6.556, 9.345], [8.901, 6.206, 3.923], [7.808, 5.082, 1.23], [9.146, 11.047, 7.126], [10.157, 3.969, 2.043], [2.191, 1.32, 8.06], [10.002, 9.562, 8.912], [2.741, 10.496, 0.841], [5.915, 8.021, 8.452], [7.044, 0.645, 6.042], [10.562, 7.003, 9.448], [5.442, 0.407, 2.087], [8.1, 5.526, 8.715], [6.389, 6.249, 6.442], [4.618, 9.321, 3.137], [10.131, 6.396, 0.939], [8.194, 8.723, 7.008], [2.406, 4.304, 2.17], [0.445, 6.936, 2.992], [3.297, 1.856, 2.759], [2.941, 10.012, 9.166]], "Si": [[3.978, 7.892, 3.619], [8.604, 9.877, 8.117], [5.445, 0.388, 5.994], [3.679, 10.344, 10.594], [10.265, 8.444, 10.105]]}}, "structure_relaxed_by_dft": {"cubic_cell_side_angstrom": 11.101, "positions_angstrom": {"Hf": [[8.419, 3.435, 8.741], [8.387, 2.218, 5.754], [8.482, 4.469, 3.109], [8.621, 10.107, 5.271], [6.615, 8.68, 10.275], [0.609, 5.29, 1.825], [8.71, 6.006, 10.664], [0.658, 10.82, 1.087], [3.435, 10.995, 3.181], [3.382, 2.943, 7.647], [5.052, 5.186, 5.167], [2.547, 3.478, 3.933], [6.038, 5.992, 1.641], [0.14, 3.659, 5.916], [6.482, 9.749, 2.522], [2.943, 10.777, 7.285], [5.614, 2.199, 3.092], [9.313, 1.003, 2.693], [10.357, 2.65, 0.276], [3.43, 7.037, 0.09], [0.732, 11.067, 4.9], [6.056, 8.23, 6.425]], "La": [[5.497, 5.421, 8.905], [6.729, 1.26, 10.899], [3.304, 2.935, 0.454], [9.611, 8.025, 2.437], [11.027, 0.76, 8.482], [1.174, 5.353, 9.282], [8.671, 5.94, 6.346], [1.174, 6.789, 5.053]], "O": [[4.499, 0.613, 10.39], [9.948, 2.597, 7.191], [1.232, 2.082, 5.035], [5.106, 0.564, 4.42], [1.664, 6.381, 0.401], [4.568, 3.276, 4.477], [9.827, 0.889, 4.775], [10.897, 5.545, 6.702], [7.973, 10.727, 3.411], [4.617, 4.358, 6.949], [3.112, 5.344, 4.766], [7.391, 10.233, 9.097], [9.197, 1.806, 9.737], [0.939, 3.82, 0.039], [2.53, 8.324, 4.135], [7.051, 8.922, 4.774], [1.706, 3.893, 7.217], [0.768, 4.551, 4.198], [7.522, 3.57, 6.857], [4.567, 5.428, 0.286], [5.526, 2.995, 1.321], [9.373, 3.836, 4.953], [8.522, 1.977, 1.199], [1.398, 10.669, 3.034], [6.354, 5.002, 3.475], [3.517, 3.708, 9.394], [6.67, 3.219, 9.539], [6.657, 6.701, 10.753], [2.777, 10.981, 5.131], [6.989, 10.058, 0.618], [7.627, 2.444, 3.75], [4.157, 6.931, 2.304], [4.816, 7.341, 4.919], [8.717, 8.176, 10.651], [9.687, 4.263, 10.18], [4.549, 8.919, 10.897], [1.011, 10.378, 6.805], [10.368, 9.355, 4.73], [4.503, 1.272, 6.97], [9.936, 10.374, 1.86], [6.868, 7.783, 2.106], [0.52, 1.062, 10.687], [4.929, 9.992, 6.539], [0.202, 9.105, 0.001], [0.01, 1.539, 1.974], [3.226, 6.581, 9.304], [8.903, 6.213, 3.926], [7.807, 5.081, 1.236], [9.124, 11.036, 7.113], [10.132, 3.952, 2.05], [2.181, 1.316, 8.048], [9.988, 9.547, 8.894], [2.745, 10.506, 0.836], [5.915, 8.006, 8.451], [7.03, 0.63, 6.031], [10.557, 6.988, 9.428], [5.441, 0.41, 2.063], [8.088, 5.511, 8.699], [6.372, 6.232, 6.443], [4.599, 9.296, 3.114], [10.127, 6.367, 0.935], [8.168, 8.706, 6.996], [2.421, 4.291, 2.169], [0.469, 6.938, 2.963], [3.316, 1.856, 2.769], [2.917, 9.985, 9.156]], "Si": [[3.958, 7.875, 3.623], [8.583, 9.866, 8.106], [5.429, 0.377, 5.978], [3.675, 10.339, 10.567], [10.264, 8.428, 10.086]]}}, "run_times": ["melt and quench on the learned potential PET-MAD-S 1.6 (with VASP's single points, to correct its pressure), 6 runs (98 to 101 atoms): 7,805 to 11,531 s each on 4 vCPUs (AMD EPYC).", "r²SCAN+rVV10 relaxation in VASP, 6 runs (98 to 101 atoms): 400 to 1,112 s each on 16 vCPUs (AMD EPYC, Intel Xeon).", "r²SCAN response to a field in VASP, 4 runs (98 to 101 atoms): 1,724 to 3,874 s each on 16 vCPUs (AMD EPYC, Intel Xeon).", "r²SCAN+rVV10 force constants in VASP, 4 runs (98 to 101 atoms): 1,239 to 2,567 s each on 16 vCPUs (AMD EPYC, Intel Xeon).", "r²SCAN+rVV10 elastic constants in VASP, 6 runs (98 to 101 atoms): 1,109 to 2,862 s each on 16 vCPUs (AMD EPYC, Intel Xeon).", "HSE06 levels in VASP, 4 runs (98 to 101 atoms): 361 to 648 s each on 16 vCPUs (AMD EPYC).", "r²SCAN optical spectrum in VASP, 4 runs (98 to 101 atoms): 845 to 1,462 s each on 16 vCPUs (AMD EPYC, Intel Xeon)."]}